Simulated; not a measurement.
{"formula": "ZrTiO4", "space_group": "P1", "property": "large polarons", "method": {"name": "r²SCAN, by Fröhlich's model and Feynman's solution of it, from the band masses, the Born charges and the vibrations at Γ", "program": "dft", "known_error": "In our tests on six simple semiconductors and halides, the electrons' coupling lay within 20% of the value that follows from measurements in five (listed by Devreese, arXiv:cond-mat/0004497) and was half of it in CuCl (whose measured phonon we took from memory), and holes, edges of d or f bands and compounds of Pb, Bi or Po weren't tested."}, "notes": ["Masses are in electron masses, at the polar phonons' energy from each band edge, and α is the Fröhlich coupling. The model leaves out short-range forces, which can trap a carrier whatever its α.", "Here k is in the reciprocal vectors of the cell that is given.", "The remaining notes are on the crystal's structure and ground state.", "In a wide-gap oxide of Ti, V, Nb, Ta, Mo or W, the gap in r²SCAN is typically 0 to 15% below the measured edge of absorption, by our tests."], "structure": {"cell": {"a": 4.911, "b": 5.388, "c": 10.003, "alpha": 94.71, "beta": 92.35, "gamma": 91.24}, "sites": [["Zr", "1a", 0, 0, 0], ["Zr", "1a", 0.0195, 0.0175, 0.5007], ["Zr", "1a", 0.4355, 0.5023, 0.0041], ["Zr", "1a", 0.9476, 0.5771, 0.7197], ["Ti", "1a", 0.4733, 0.4774, 0.4781], ["Ti", "1a", 0.4937, 0.1166, 0.7422], ["Ti", "1a", 0.521, 0.0763, 0.2339], ["Ti", "1a", 0.9761, 0.5894, 0.2366], ["O", "1a", 0.1769, 0.6933, 0.8917], ["O", "1a", 0.177, 0.332, 0.1395], ["O", "1a", 0.2146, 0.665, 0.3951], ["O", "1a", 0.2295, 0.8802, 0.6532], ["O", "1a", 0.237, 0.3634, 0.6153], ["O", "1a", 0.2344, 0.1975, 0.8783], ["O", "1a", 0.2722, 0.8297, 0.145], ["O", "1a", 0.3112, 0.1639, 0.3842], ["O", "1a", 0.6568, 0.1758, 0.0735], ["O", "1a", 0.6657, 0.4201, 0.8334], ["O", "1a", 0.7102, 0.411, 0.3192], ["O", "1a", 0.7238, 0.2316, 0.594], ["O", "1a", 0.7392, 0.7099, 0.556], ["O", "1a", 0.7397, 0.9183, 0.8191], ["O", "1a", 0.7855, 0.6845, 0.081], ["O", "1a", 0.7993, 0.9164, 0.3145]], "relaxed_in": "r²SCAN", "starting_structure": "a calculated one from the Alexandria database"}, "values": {"electron_frohlich_coupling": 5.74, "electron_polaron_binding_meV": null, "electron_polaron_mass_m_e": null, "hole_frohlich_coupling": 3.58, "hole_polaron_binding_meV": 321, "hole_polaron_mass_m_e": 11, "mean_longitudinal_polar_phonon_meV": 85}, "ground_state": {"method": "r²SCAN", "program": "dft", "energy_above_hull_meV_per_atom": 21, "magnetic_order": "none"}, "notes_on_the_results": {"notes": ["ε∞ is 5.57 and ε₀ is 29.4, and 1/ε∞ − 1/ε₀, as a mean over directions, is 0.145. The longitudinal polar modes that screen most lie between 56 and 102 meV.", "Electrons, at a point near k = (0.03, −0.1, 0.29): the conductivity mass is 7.5, and α uses ⟨√m⟩² = 9.5. Summed over the polar modes, α is 5.74, and with a mean phonon of 85 meV the length √(ħ/2mω) is 2.2 Å. The polaron is bound by 541 meV, and its mass is 100. With the band's anisotropy, the coupling adds to the polaron's mass, to first order, as α = 9.01 would in a round band. By direction and band, the masses run from about 2.1 to 43 or more, so one mass stands for them only roughly. The polaron's binding and mass count as no value, since so strongly coupled a carrier may well trap itself and hop, which a large polaron's model doesn't describe. Many carriers would lie further from the edge than the band was followed, so the conductivity mass and the polaron's mass are rough.", "Holes, at the zone-boundary point k = (0, 0, 0.5): the conductivity mass is 4.0, and α uses ⟨√m⟩² = 3.7. Summed over the polar modes, α is 3.58, and with a mean phonon of 85 meV the length √(ħ/2mω) is 3.5 Å. The polaron is bound by 321 meV, and its mass is 11. With the band's anisotropy, the coupling adds to the polaron's mass, to first order, as α = 4.27 would in a round band. By direction and band, the masses run from about 1.6 to 11 or more, so one mass stands for them only roughly. So heavy a carrier, with so short a length, may really be a small polaron, which this model doesn't describe.", "Each band within 0.12 eV of an edge is calculated out to 0.4 Å⁻¹ from it, and interpolated smoothly between the calculated directions. The conductivity mass is from the carriers' mean squared speed in those bands, by Boltzmann's weights. Their kT is set to two fifths of the phonons' energy, so that a parabolic band's current would be carried at that energy.", "For the coupling and the range of masses, a band is taken as a parabola in each direction, which understates α and the polaron's mass where it flattens further out. Where it doesn't reach the phonons' energy, the parabola is fitted where it comes nearest to that, and is rough. In the coupling, a split-off band counts by its Boltzmann factor at 300 K, or is left out if it's over 0.04 eV away and flat in some direction. A polaron's mass is the conductivity mass times the factor that Feynman's whole solution gives for the ellipsoid that best fits its band.", "The remaining notes are on the crystal's structure and ground state.", "Another structure of this formula, one from Alexandria in space group P2/c, lies 17 meV per atom below the crystal."]}, "run_times": {"this_property": ["r²SCAN DFPT Γ-point phonons, permittivity and Born charges with their ground state (24 atoms, 40 k-points, further k-points of its own for the field's response): 90 s on 16 vCPUs (AMD EPYC).", "r²SCAN single point with band energies, 2 runs (24 atoms, 40 k-points): 35 s (bands at 189 k-points) and 59 s (bands at 392 k-points) on 16 vCPUs (AMD EPYC).", "Together these used 49 vCPU-minutes."]}}